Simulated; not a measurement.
{"formula": "Ti3SBr4Cl3", "space_group": "P3", "property": "effective masses", "method": {"name": "r²SCAN+U+rVV10 without spin–orbit coupling or phonons, as the bare bands' conductivity masses, averaged over each edge's carriers at 300 K", "program": "The DFT code and BoltzTraP2 26.3.1"}, "notes": ["A carrier's mass is the harmonic mean over directions.", "The distance to the next band is the least at one k-point, among the states within 0.1 eV of the edge.", "A density-of-states mass is that of one band with both spins which would hold as many carriers.", "The moments are held in their order, which a real crystal may have lost at 300 K. Another order, even of nearly the same energy, can halve or double a heavy mass.", "Values are capped at 50 mₑ. A heavier mass is only rough, and the interpolation's noise can make it far too light.", "These masses can depend strongly on the U, and with the same U two codes differed by a quarter in one of our tests. Real carriers in such a crystal may hop as small polarons, which are left out.", "The remaining notes are on the crystal's structure and ground state.", "In our tests on five chlorides and bromides, the gap in r²SCAN with a U was up to 1.5 eV too narrow.", "r²SCAN+U+rVV10 can choose the wrong magnetic order, or give one to a crystal that really has none.", "A U can give moments to a compound with one d electron that really has none, as it does the metal SrVO₃, and VO₂, whose ions really pair.", "With a U, an order of the d orbitals can distort a crystal far more than it really does."], "caution": "Some of these results are doubtful; see the notes after them.", "structure": {"cell": {"a": 7.266, "c": 6.036}, "sites": [["Ti", "3d", 0.1543, 0.3087, 0], ["S", "1a", 0, 0, 0.2374], ["Br", "1b", "1/3", "2/3", 0.7466], ["Br", "3d", 0.0005, 0.4968, 0.2341], ["Cl", "3d", 0.3171, 0.1662, 0.7631]], "relaxed_in": "r²SCAN+U+rVV10 (U = 1.4 eV on Ti)", "starting_structure": "a calculated one, made by putting other elements into a structure from the Materials Project or the Crystallography Open Database and relaxing it with the learned potential PET-OMat"}, "values": {"electron_mass_mₑ": 16, "electron_masses_by_direction_mₑ": {"in the ab plane": 11, "along c": "over 50"}, "electron_density_of_states_mass_mₑ": 14, "effective_density_of_conduction_states_at_300_K_per_cm3": 1.3e+21, "conduction_bottom_at": "A", "distance_to_the_next_conduction_band_of_its_spin_eV": 0.0, "distance_to_the_conduction_bottom_of_the_other_spin_eV": 0.34, "hole_mass_mₑ": 8.4, "hole_masses_by_direction_mₑ": {"in the ab plane": 6.6, "along c": 18}, "hole_density_of_states_mass_mₑ": 9.0, "effective_density_of_valence_states_at_300_K_per_cm3": 6.7e+20, "valence_top_at": "M", "distance_to_the_next_valence_band_of_its_spin_eV": 0.03, "distance_to_the_valence_top_of_the_other_spin_eV": 1.1}, "ground_state": {"method": "r²SCAN+U+rVV10", "program": "dft", "energy_above_hull_meV_per_atom": 16, "magnetic_order": "ferromagnetic", "kind_of_order_is_decided_in_this_method": false}, "notes_on_the_results": {"notes": ["Electrons, whose edge lies at A: 11.0 mₑ in the ab plane and 88 along c, with a harmonic mean of 15.5. Their density-of-states mass, that of one band with both spins which would hold as many carriers as all their valleys do, is 14.1 mₑ. Two bands of one spin meet at the edge, to within 5 meV. The other spin's edge lies about 0.34 eV higher.", "The remaining notes are on the crystal's structure and ground state.", "The crystal's relaxation began in space group P3m1 with 11 atoms in the primitive cell, and didn't keep that symmetry."], "on_the_method": {"known_error": "We have no test on magnets or on bands as narrow as its electrons' and holes', whose masses depend strongly on the functional and the U, and whose real carriers often hop as small polarons."}}, "run_times": {"this_property": ["r²SCAN+U+rVV10 single point with band energies, 5 runs (11 atoms, 150 k-points, spin-polarised): from 28 s (bands at 110 k-points) to 69 s (bands at 320 k-points) on 16 vCPUs, summing to 4.1 min.", "BoltzTraP2, band interpolation and Boltzmann transport (11 atoms, 11 bands, 382 irreducible k-points): 4 s on 4 vCPUs (AMD EPYC).", "Together these used 66 vCPU-minutes."]}}